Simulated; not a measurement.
{"formula": "Sr2Co2O5", "space_group": "Cc", "property": "relaxed structure and ground state", "method": {"name": "HSEsol", "program": "dft", "in_general": "The crystal is relaxed with density functional theory in a plane-wave PAW code, using HSEsol, a hybrid of PBEsol with a quarter of exact exchange at short range, with spin. DFT starts from a learned potential's guess (PET-MAD or PET-OMat) where that lies near the starting structure, and from the starting structure too where the guess goes far. A few collinear magnetic orders are tried wherever a moment survives, and the relaxation keeps the starting symmetry unless such an order lowers it. All this is at 0 K, for perfectly ordered crystals, without zero-point energy, spin–orbit coupling, a Hubbard U or long-range dispersion forces. Here r²SCAN relaxes each crystal first and searches its magnetic orders. HSEsol then relaxes it again on a coarser k-mesh, and its energy is corrected to the usual mesh by the change that r²SCAN shows between the two. In HSE06, where we tested it, that leaves an error of about 2 meV per atom in an insulator, and up to 20 in a metal. Where both functionals give a crystal no moments and a gap of over 0.15 eV, and r²SCAN shows that the coarser mesh displaces its structure, that is corrected in the same way.", "caveats": ["The hcp Co that was compared keeps the crystal's symmetry. In our tests in HSE06, a state of its d orbitals with lower symmetry lay up to 0.11 eV per atom below that, though still above fcc Co.", "HSEsol keeps HSE06's screening length, which HSE06's authors chose partly by its agreement with 13 solids' measured band gaps, and this crystal may have been among them."]}, "notes": ["The hcp Co that was compared keeps the crystal's symmetry. In our tests in HSE06, a state of its d orbitals with lower symmetry lay up to 0.11 eV per atom below that, though still above fcc Co."], "values": {"volume_Å3_per_atom": 12.89, "density_g_per_cm3": 5.34, "formation_energy_eV_per_atom": -2.118, "band_gap_eV": 2.59, "least_direct_gap_eV": 2.6, "magnetic_order": "antiferromagnetic", "net_spin_moment_μB_per_formula_unit": 0.0, "largest_atomic_spin_moment_μB": 2.91}, "structure": {"cell": {"a": 16.36, "b": 5.547, "c": 5.411, "beta": 109.15}, "sites": [["Sr", "4a", 0, 0.2372, 0], ["Sr", "4a", 0.2214, 0.2614, 0.2206], ["Co", "4a", 0.1138, 0.2511, 0.6174], ["Co", "4a", 0.3602, 0.1888, 0.829], ["O", "4a", 0.1045, 0.4836, 0.3685], ["O", "4a", 0.1178, 0.0122, 0.8553], ["O", "4a", 0.2503, 0.2926, 0.7642], ["O", "4a", 0.3601, 0.1134, 0.4892], ["O", "4a", 0.4682, 0.2965, 0.9847]], "relaxed_in": "HSEsol", "starting_structure": "a measured one from the Crystallography Open Database", "before_relaxation": {"space_group": "Ima2", "cell": {"a": 15.778, "b": 5.574, "c": 5.47}, "sites": [["Sr", "8c", 0.1116, 0.0102, 0], ["Co", "4a", 0, 0, 0.496], ["Co", "4b", 0.25, 0.563, 0.02], ["O", "4b", 0.25, 0.6284, 0.372], ["O", "8c", 0.0055, 0.7456, 0.249], ["O", "8c", 0.1425, 0.0376, 0.504]]}}, "measured": ["Measured at an unlisted temperature, in space group Ima2: a = 15.778 Å, b = 5.574 Å and c = 5.470 Å (Solid State Sciences 10, 1924, 2008; COD 1528661). The relaxed volume is 3.6% smaller. The relaxed crystal is less symmetric than the measured one: its cell's shape differs by strains of up to 0.9%, and its atoms are displaced by up to 0.13 Å."], "notes_on_the_results": {"notes": ["Relaxed Sr₂Co₂O₅: space group Cc, 18 atoms in the primitive cell, 12.89 Å³ per atom, 5.34 g/cm³", "The crystal began in space group Ima2 with 18 atoms in the primitive cell, and lost some of that symmetry.", "Neighbours: Sr1 and Sr2 have 8 O at 2.40 to 2.84 Å [1 more O at 3.11 to 3.14 Å]. Co1 has 6 O at 1.83 to 2.27 Å [CoO₆ octahedron, uneven bonds, angles 86 to 94°]. Co2 has 4 O (1 at 1.79, 1 at 1.81 and 2 at 1.89 Å) [CoO₄, with angles of 101, 103, 105 and 138°]. O1 and O2 have 2 Co at 1.83 to 2.05 Å (171 to 176° apart) and 4 Sr at 2.55 to 2.63 Å. O3 and O5 have 2 Co (1 at 1.79 to 1.81 and 1 at 2.12 to 2.27 Å) (152 to 153° apart) and 3 Sr at 2.50 to 2.84 Å. O4 has 2 Co at 1.89 Å (130° apart) and 2 Sr at 2.40 and 2.42 Å. The shortest Sr–Co distance is 3.16 Å, Co–Co 3.42 Å and Sr–Sr 3.42 Å.", "Formation energy: −2.118 eV per atom, from fcc Sr (space group Fm-3m, ferromagnetic in the lowest state that our search found in HSEsol, unlike the real metal), ferromagnetic fcc Co (space group Fm-3m; HSEsol puts this form 172 meV per atom lower than hcp Co) and O₂ molecules.", "Magnetism: antiferromagnetic, with no net moment. Spins are opposed in all of the Co2–Co2 pairs at 3.42 Å and in all of the Co1–Co2 pairs at 3.83 Å. The spins form (001) layers 1.1 to 1.5 Å apart, two up and two down. The pairs that O bridges at over 140° are Co–O–Co at 3.83 to 3.88 Å (153 to 176°), all opposed; and Co–O–Co at 3.94 Å (152°), all parallel. The moments within atomic spheres, whose radii are about 0.4 of each atom's shortest bond and so grow with it, are Co1 ±2.91, Co2 ±2.79, O2 ±0.13, O1 ±0.12, O3 ±0.14, O5 ±0.28 μB. r²SCAN searched the magnetic orders from 17 collinear starts, and its best with opposed spins was then relaxed in HSEsol, as were parallel spins. In HSEsol it lies 233 meV per Co below them. Only one of the two has a gap, so they may differ in the state of their orbitals and not just in the coupling of their spins. Their moments differ in size, with 1.86 μB on an atom of Co for parallel spins and 2.79 for opposed, so they may differ in their spin state too. So that difference isn't given as the energy between orders. In r²SCAN itself, the best order with opposed spins lies 90 meV per Co below parallel spins. The parallel state has little or no gap there.", "r²SCAN had relaxed the crystal to 13.30 Å³ per atom.", "Band gap (HSEsol): 2.59 eV, indirect. The least direct gap is 2.60 eV, at the zone-boundary point k = (0.5, 0.5, 0). On this structure r²SCAN's gap is 0.58 eV, and direct, at a point near k = (1.04, 0.33, −0.25). Here k is in the reciprocal axes of the conventional cell."]}, "run_times": {"this_calculation": ["r²SCAN single point, 5 runs (18 atoms): from 28 s (120 k-points, light settings) to 60 s (72 k-points, spin-polarised, light settings) on 4 vCPUs, summing to 3.6 min.", "r²SCAN single point, 25 runs (spin-polarised): from 12 s (18 atoms, 128 k-points, light settings) to 2.0 min (18 atoms, 120 k-points, light settings) on 16 vCPUs, summing to 18 min.", "r²SCAN relaxation, 4 runs (spin-polarised): from 22 s (18 atoms, 147 k-points, 5 steps) to 96 s (18 atoms, 120 k-points, 7 steps) on 16 vCPUs, summing to 3.7 min.", "HSEsol single point, 4 runs (18 atoms, 32 k-points, spin-polarised): 4.1 to 13 min each on 16 vCPUs, summing to 30 min.", "PBEsol+U single point, 4 runs (18 atoms, spin-polarised): from 12 s (9 k-points) to 19 s (15 k-points) on 4 vCPUs (Intel Xeon), summing to 59 s.", "PBEsol+U search for the lowest filling of the orbitals, 2 runs (18 atoms, spin-polarised, light settings): 20 s (9 k-points) and 4.9 min (15 k-points) on 4 vCPUs (Intel Xeon).", "HSEsol relaxation, 2 runs (18 atoms, 32 k-points, spin-polarised): 13 min (6 steps) and 81 min (12 steps) on 16 vCPUs.", "r²SCAN single point (18 atoms, 32 k-points, spin-polarised): 2.2 min on 4 vCPUs (Intel Xeon).", "r²SCAN single point with band energies, 2 runs (18 atoms, 200 k-points, spin-polarised): 1.7 min (bands at 106 k-points) and 2.1 min (bands at 347 k-points) on 16 vCPUs (Intel Xeon).", "HSEsol single point with band energies (18 atoms, 48 k-points, bands at 8 k-points, spin-polarised): 16 min on 16 vCPUs (Intel Xeon).", "Together these used 45 vCPU-hours."]}}